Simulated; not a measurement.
{"formula": "ThFe4P12", "space_group": "Im-3", "property": "relaxed structure and formation energy", "method": {"name": "r²SCAN", "program": "our DFT code", "known_error": "On compounds other than oxides and halides in our tests, it missed measured formation enthalpies by 0.06 eV per atom and volumes by 1.6% on average. Its competing phases and elements may have used any of our builds. Put on one zero, their energies agreed within 0.13 meV per atom in nine of ten, but about one magnetic run in fifty ended in another state."}, "notes": ["A learned potential took the relaxation's first steps, and DFT finished it. No distortion of lower symmetry was looked for, except any that an order of spins or orbitals brings, so the crystal may be unstable against one.", "The values with spin–orbit coupling rest on a further run, with no atom moved. All the others leave it out. In our tests on ThN and ThTe, the coupling raised the formation energy by 0.01 eV per atom in our DFT code, but by 0.06 and 0.03 in VASP.", "The hull is built from a list of measured and predicted phases of these elements, in the same method. Most of those were relaxed by a learned potential and then loosely by DFT, which in a few left the potential's cell as it was.", "In our tests the cohesive energies of 22 transition metals missed by 0.4 eV per atom on average, and a compound carries its elements' errors in proportion.", "In our tests the cohesive energies of Th to Cm missed by up to 1 eV per atom.", "Our list of phases has no other structure of this formula, so none was compared.", "r²SCAN puts the magnetic metals Cr, Fe and Co too low in energy beside many of their compounds, so one that has been made can seem unstable, most of all where that element is among its competing phases. In our tests, the formation energies of CoSb, Co₂P, Zr₂Co, HfCo₂, FeGe, FeSi and Cr₃Si lay about 0.1 to 0.2 eV per atom above measured ones, but those of Pt's alloys with Cr or Fe (CrPt₃, FePt, FePt₃ and Fe₃Pt) lay about as far below.", "Thorium has no stable isotope, so this crystal is radioactive."], "values": {"formation_energy_eV_per_atom": -0.604, "energy_above_hull_meV_per_atom": 0, "cohesive_energy_eV_per_atom": 4.44, "band_gap_eV": 0.78, "gap_is_direct": true, "least_direct_gap_eV": 0.78, "density_g_per_cm3": 5.83, "volume_Å3_per_atom": 13.86, "magnetic_order": "none", "formation_energy_with_spin_orbit_eV_per_atom": -0.603, "band_gap_with_spin_orbit_eV": 0.77, "least_direct_gap_with_spin_orbit_eV": 0.77, "dimensions_of_bonding": 3, "is_polar": false, "nearest_neighbours_Å": {"Fe–P": 2.24, "Th–P": 2.98}, "neighbours": {"Th": "12 P at 2.98 Å and 8 Fe at 3.37 Å [distorted ThP₁₂ icosahedron]", "Fe": "6 P at 2.24 Å and 2 Th at 3.37 Å [FeP₆ octahedron, angles 82 to 98°]", "P": "2 Fe at 2.24 Å, 2 P at 2.31 and 2.36 Å and 1 Th at 2.98 Å"}, "shortest_distances_of_other_pairs_Å": {"Fe–Fe": 3.89}, "lowest_mixture_of_other_formulas": [{"formula": "FeP2", "space_group": "Pnnm", "share_of_atoms": 0.471, "formation_energy_eV_per_atom": -0.433, "structure_is_from": "the Materials Project"}, {"formula": "FeP4", "space_group": "C2/c", "share_of_atoms": 0.392, "formation_energy_eV_per_atom": -0.353, "structure_is_from": "the Materials Project"}, {"formula": "Th3P4", "space_group": "I-43d", "share_of_atoms": 0.137, "formation_energy_eV_per_atom": -1.63, "structure_is_from": "the Materials Project"}], "energy_above_that_mixture_meV_per_atom": -38}, "measured": ["Measured at an unlisted temperature: a = 7.800 Å (Braun and Jeitschko, Journal of the Less-Common Metals 76, 33, 1980; COD 1529685). The relaxed volume is 0.7% smaller. In the measured cell, the relaxed fractional coordinates put every atom within 0.01 Å of its measured place.", "Measured: volume 13.96 Å³/atom (diffraction)."], "structure": {"cell": {"a": 7.781}, "sites": [["Th", "2a", 0, 0, 0], ["Fe", "8c", 0.25, 0.25, 0.25], ["P", "24g", 0, 0.1517, 0.3516]], "relaxed_in": "r²SCAN", "before_relaxation": {"source": "a measured one from the Crystallography Open Database", "space_group": "Im-3", "cell": {"a": 7.8}, "sites": [["Th", "2a", 0, 0, 0], ["Fe", "8c", 0.25, 0.25, 0.25], ["P", "24g", 0, 0.1508, 0.3521]]}}, "notes_on_the_results": {"notes": ["Through its 12 P, Th shares faces with 8 Fe. Through its 6 P, Fe shares faces with 2 Th, and corners with 6 Fe (Fe–P–Fe 121°).", "The formation energy is relative to fcc Th, ferromagnetic bcc Fe and black P (measured enthalpies usually start from red P or else from white P, which lies higher).", "The relaxed crystal is itself among the listed phases, one from the Materials Project, and the Materials Project or the COD lists a sample in its space group.", "No moments survive from a start with parallel spins.", "The band gap is direct, at Γ.", "At its size, the gap in r²SCAN is typically 20 to 40% too narrow, by our tests, and can be under half the real one."]}, "run_times": {"relaxation_and_ground_state": ["Our DFT code, r²SCAN single point, 3 runs (17 atoms): from 10 s (6×6×6 k-mesh) to 19 s (4×4×4 k-mesh, spin-polarised) on 4 vCPUs (AMD EPYC), summing to 40 s.", "Our DFT code, r²SCAN relaxation (17 atoms, 5×5×5 k-mesh, 4 steps): 8 s on 16 vCPUs (AMD EPYC).", "Our DFT code, r²SCAN single point with band energies, 2 runs (17 atoms, 5×5×5 k-mesh): 7 s (bands at 2 k-points) and 18 s (bands at 35 k-points) on 4 vCPUs (AMD EPYC).", "Our DFT code, r²SCAN+SOC single point with band energies (17 atoms, 4×4×4 k-mesh, bands at 8 k-points): 10 s on 16 vCPUs (AMD EPYC).", "Together these used 9.1 vCPU-minutes."]}}